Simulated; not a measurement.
{"material": "A monolayer of SiS, of SnS's type", "series": ["A monolayer of SiS: the biaxial strain changes", "A monolayer of SiS: the strain along x (with y held) changes", "A monolayer of SiS: the strain along y (with x held) changes", "Monolayers of SnS's type, with X and S: the element X changes", "Monolayers of SnS's type, with Si and X: the element X changes", "Monolayers of SnS's type, with Si and S above, X and S below: the element X changes", "Monolayers of SnS's type, with Si and S above, Si and X below: the element X changes"], "method": "Plane-wave PAW DFT in VASP, with static nuclei and a dipole correction, for a free-standing layer. It's relaxed in r²SCAN+rVV10 at 500 eV and 10×10 k-points, and everything is relaxed again in each of r²SCAN, PBEsol and LDA. The polar form's lattice is relaxed. HSE06 gives single points on the r²SCAN+rVV10 structures, at 350 eV and 8×8 k-points. Levels are generalised Kohn–Sham ones, on the mesh and the lines of symmetry, or for HSE06 on its mesh and at the main method's edges and valleys. Spin–orbit coupling is left out unless it's named, and starts with spin were tried in r²SCAN+rVV10. The layer's type of structure is assumed, and it may never have been made in that form. The polar form is tested by shaking it and relaxing it again without symmetry, in one cell. A reversal is the same in every cell, on the polar form's lattice. Its path is a climbing-image elastic band without symmetry, by way of the lowest of several forms that lie midway between the polarities. Any other of those that lies under that band's top gets a band too, and the lowest top, to within 1%, is the barrier. It's tested for a lower way beside it, by its curvatures or, if it's a midway form, by a shake. HSE06's barrier is only the highest of its energies at the summits and wells of r²SCAN+rVV10's path, and not its own saddle's. Real layers switch by nuclei and moving walls, so the barrier gives no coercive field or Curie temperature. The FFT grids are set by hand, so that compared runs share them, and VASP warns wherever one is under its accurate size.", "definitions": "The layer has two puckered planes, in a rectangular cell of 4 atoms. Its polar shift is the metals' along x (armchair), against the chalcogens that they face across the layer. The polarisation is the dipole per area, from Berry phases on the straight way from no shift, and the effective charge is a metal's share of that dipole over the shift. The barrier is the top of the path over the polar form, with that form's lattice held. A free lattice could instead turn its polar axis by way of the form with the shift along the diagonal, which lies far lower.", "known_errors": ["Against measurements, r²SCAN+rVV10's mean absolute error, as a share of their mean, is 0.4% for lattice constants (16 values; 8% in changes between like cases, with 15 of 16 the right way; mark met); 21% for polar displacements in the types of NbOI₂ and CuInP₂S₆ (8 values, mostly too low; 33% in changes between like cases, with 5 of 5 the right way; mark missed); 5% for the metals' pairing in NbOI₂'s type (3 values, mostly too high; 16% in changes between like cases, with 3 of 3 the right way; mark met); and it's right on whether one cell is polar, antipolar or centred for 17 of 17 compounds (mark met). The marks are our own, and were set beforehand. Nearly all those measurements are of bulk crystals, and some at room temperature. They don't include the lattices of SnS, SnSe, GeS or GeSe, on which the methods differ far more.", "Polarisations and barriers weren't checked against measurements. In an early sample of these monolayers, r²SCAN+rVV10's barriers differ from the RPA's by 4.6% (4 cases, mostly above, and 8% at worst). A barrier depends steeply on the lattice. Repeats with other shakes and four times the search found no lower form, and moved the relaxed barriers by up to 0.2 meV a cell in SnS, GeSe and In₂Se₃, and 2.5 meV (0.9%) in CuInP₂S₆.", "In an early sample, Quantum ESPRESSO differs from VASP by 0.1% (2 cases, mostly below, and 0.8% at worst) in the polarisation, and 3.0% (2 cases, and 47% at worst) in the barrier. Each such percentage is the sum of the differences' sizes over the sum of the values'. A later case can differ by more than the sample's worst.", "Band edges and gaps weren't checked against measurements. These methods' gaps, HSE06's included, are usually under a free layer's quasiparticle gap."], "doubts": ["Some of these results are doubtful; see the notes after them."], "verdict": {"r²SCAN+rVV10": "The polar form is a local minimum.", "r²SCAN": "The polar form is a local minimum.", "PBEsol": "The polar form is a local minimum.", "LDA": "The polar form is a local minimum.", "methods_agree_on_whether_it_has_a_stable_polar_form": "yes", "lower_forms": "Another form, listed below or met on the path of reversal, lies under it by at least 427 meV a cell in r²SCAN+rVV10, 365 meV a cell in r²SCAN, 719 meV a cell in PBEsol and 723 meV a cell in LDA."}, "form_relaxed_from_a_polar_start": {"r²SCAN+rVV10": {"lattice_A": [4.727, 3.325], "thickness_A": 2.51, "polar_shift_A": 0.844}, "r²SCAN": {"lattice_A": [4.793, 3.329], "thickness_A": 2.51, "polar_shift_A": 0.881}, "PBEsol": {"lattice_A": [4.555, 3.313], "thickness_A": 2.45, "polar_shift_A": 0.716}, "LDA": {"lattice_A": [4.461, 3.301], "thickness_A": 2.45, "polar_shift_A": 0.678}, "r²SCAN+rVV10_bonds_A": ["Si: 2 S at 2.28, 1 S at 2.33"], "polarisation_pC_per_m": {"r²SCAN+rVV10": 647.0, "r²SCAN": 648.0, "PBEsol": 632.0, "LDA": 632.0, "HSE06": 646.0}, "effective_charge_e": {"r²SCAN+rVV10": 3.8, "r²SCAN": 3.7, "PBEsol": 4.2, "LDA": 4.3, "HSE06": 3.8}, "gap_eV": {"r²SCAN+rVV10": 1.598, "r²SCAN": 1.639, "PBEsol": 1.172, "PBEsol with spin–orbit coupling": 1.166, "LDA": 1.083, "HSE06": 2.093}, "valence_and_conduction_edges_against_the_vacuum_above_eV": {"r²SCAN+rVV10": [-5.513, -3.916], "r²SCAN": [-5.516, -3.877], "PBEsol": [-5.31, -4.138], "PBEsol with spin–orbit coupling": [-5.309, -4.143], "LDA": [-5.391, -4.308], "HSE06": [-5.786, -3.693]}, "their_places": {"r²SCAN+rVV10": ["Γ", "0.83 of the way from Γ to Y"], "PBEsol with spin–orbit coupling": ["Γ", "0.80 of the way from Γ to Y"], "HSE06": ["Γ", "0.83 of the way from Γ to Y"]}}, "other_forms'_energies_on_that_lattice_meV_per_cell": {"with no polar shift": {"r²SCAN+rVV10": 1507.11, "r²SCAN": 1608.24, "PBEsol": 950.37, "LDA": 855.65, "HSE06": 1516.39}, "with the shift turned along y": {"r²SCAN+rVV10": 1455.4, "r²SCAN": 1530.75, "PBEsol": 944.43, "LDA": 852.22}, "with the cell's two metals shifted opposite ways": {"r²SCAN+rVV10": 357.81, "r²SCAN": 349.71, "PBEsol": 368.38, "LDA": 382.65}, "relaxed from a start with the two planes slid opposite ways, and the metals close together between the chalcogens": {"r²SCAN+rVV10": -427.31, "r²SCAN": -364.78, "PBEsol": -718.83, "LDA": -723.14}}, "other_forms'_energies_on_their_own_lattices_meV_per_cell": {"with no polar shift": {"r²SCAN+rVV10": 538.53, "r²SCAN": 581.74, "PBEsol": 175.94, "LDA": 164.96}, "with the shift along the diagonal": {"r²SCAN+rVV10": 416.97, "r²SCAN": 449.85, "PBEsol": 140.08, "LDA": 128.97}}, "reversal_with_the_lattice_held": {"barrier_meV_per_cell": {"r²SCAN+rVV10": 945.27, "r²SCAN": 991.65, "PBEsol": 636.33, "LDA": 600.68, "HSE06": 980.44}, "methods_agree_that_the_top_is_above_the_polar_form": "yes", "route": {"r²SCAN+rVV10": "By the form with the cell's two metals shifted opposite ways, with a top on each side of that.", "r²SCAN": "By the form with the cell's two metals shifted opposite ways, with a top on each side of that.", "PBEsol": "By the form with the cell's two metals shifted opposite ways, with a top on each side of that.", "LDA": "By the form with the cell's two metals shifted opposite ways, with a top on each side of that."}, "r²SCAN+rVV10_path": {"note": "The second half is the first one's image.", "distance_over_all_atoms_A": [0.0, 0.29, 0.59, 0.96, 1.65, 2.25], "energy_meV_per_cell": [0.0, 160.3, 586.2, 945.3, 443.7, 357.8], "polar_shift_A": [0.84, 0.73, 0.58, 0.34, 0.01, 0.0], "bonds_at_the_top_A": ["Si: 1 S at 2.23, 1 S at 2.51, 1 S at 2.59, 1 S at 3.31, 1 S at 3.38", "Si: 1 S at 2.22, 1 S at 2.30, 1 S at 2.37"], "largest_force_left_at_the_top_eV_per_A": 0.017}}, "other_forms_in_larger_cells": {"search": "The learned potential PET-MAD relaxed 96 shaken starts in cells of 1×1, 2×1, 1×2, 3×1 and 2×2, on the polar form's lattice. r²SCAN+rVV10 then roughly relaxed its lowest other forms, which can lead back to one that is listed above.", "r²SCAN+rVV10": [{"cell": "2×2", "energy_over_the_polar_form_meV_per_cell": -392.0, "space_group_within_0.1_A": "Pc", "size_of_its_step_V": 0.17, "thickness_A": 3.1}, {"cell": "2×2", "energy_over_the_polar_form_meV_per_cell": -392.0, "space_group_within_0.1_A": "Pc", "size_of_its_step_V": 0.17, "thickness_A": 3.09}]}, "r²SCAN+rVV10_structure_relaxed_from_a_polar_start": {"cell_A": [[4.7267, 0.0, 0.0], [0.0, 3.325, 0.0], [0.0, 0.0, 17.0]], "fractional_positions": {"Si": "0.1347 0.0000 0.5738; 0.6347 0.5000 0.4262", "S": "0.4562 0.5000 0.5541; 0.9562 0.0000 0.4459"}}, "notes_on_the_results": {"doubts": ["In r²SCAN+rVV10, r²SCAN, PBEsol and LDA the Berry phase can't be followed from no shift, as when the gap closes on the way. A polarisation is then given only if its last points are smooth, on the smallest branch that points the way in which it grows.", "In r²SCAN+rVV10, r²SCAN, PBEsol and LDA the gap closes with no polar shift or at the top, so those energies depend more on the k-mesh.", "In r²SCAN+rVV10, r²SCAN, PBEsol and LDA the form with slid planes has little or no gap, so its energy depends more on the k-mesh."]}, "run_times": ["r²SCAN+rVV10 relaxation in VASP, 2 runs (4 atoms): 449 to 671 s each on 8 vCPUs (AMD EPYC, Intel Xeon).", "r²SCAN+rVV10 relaxation in VASP, 10 runs (4 to 16 atoms): 202 to 1,797 s each on 16 vCPUs (AMD EPYC, Intel Xeon).", "r²SCAN+rVV10 single point and bands in VASP (4 atoms): 90 s on 32 vCPUs (Intel Xeon).", "r²SCAN+rVV10 elastic band in VASP, 2 runs (4 atoms): 358 to 1,869 s each on 32 vCPUs (AMD EPYC).", "r²SCAN+rVV10 Berry phases in VASP (4 atoms): 412 s on 32 vCPUs (AMD EPYC).", "r²SCAN relaxation in VASP, 8 runs (4 atoms): 226 to 585 s each on 16 vCPUs (AMD EPYC, Intel Xeon).", "r²SCAN single point and bands in VASP (4 atoms): 76 s on 32 vCPUs (AMD EPYC).", "r²SCAN relaxation in VASP (4 atoms): 356 s on 8 vCPUs (AMD EPYC).", "r²SCAN elastic band in VASP (4 atoms): 1,692 s on 32 vCPUs (Intel Xeon).", "r²SCAN Berry phases in VASP (4 atoms): 233 s on 32 vCPUs (AMD EPYC).", "PBEsol relaxation in VASP, 7 runs (4 atoms): 147 to 459 s each on 8 vCPUs (AMD EPYC, Intel Xeon).", "PBEsol single point and bands in VASP (4 atoms): 57 s on 16 vCPUs (AMD EPYC).", "PBEsol single point and bands with spin–orbit coupling in VASP (4 atoms): 300 s on 32 vCPUs (AMD EPYC).", "PBEsol relaxation in VASP, 2 runs (4 atoms): 158 to 185 s each on 16 vCPUs (AMD EPYC).", "PBEsol elastic band in VASP (4 atoms): 663 s on 32 vCPUs (AMD EPYC).", "PBEsol Berry phases in VASP (4 atoms): 146 s on 16 vCPUs (AMD EPYC).", "LDA relaxation in VASP, 7 runs (4 atoms): 104 to 286 s each on 8 vCPUs (AMD EPYC, Intel Xeon).", "LDA single point and bands in VASP (4 atoms): 73 s on 16 vCPUs (AMD EPYC).", "LDA relaxation in VASP, 2 runs (4 atoms): 143 to 148 s each on 16 vCPUs (AMD EPYC, Intel Xeon).", "LDA elastic band in VASP (4 atoms): 542 s on 32 vCPUs (AMD EPYC).", "LDA Berry phases in VASP (4 atoms): 184 s on 16 vCPUs (AMD EPYC).", "HSE06 single point in VASP, 4 runs (4 atoms): 242 to 403 s each on 32 vCPUs (AMD EPYC, Intel Xeon).", "r²SCAN+rVV10 single points with spin in VASP, 2 runs (4 atoms): 316 to 709 s each on 16 vCPUs (AMD EPYC, Intel Xeon).", "HSE06 Berry phases in VASP (4 atoms): 406 s on 16 vCPUs (AMD EPYC).", "a search for other forms with the learned potential PET-MAD (16 atoms): 134 s on 16 vCPUs (AMD EPYC).", "r²SCAN+rVV10 single points in VASP (16 atoms): 188 s on 16 vCPUs (Intel Xeon)."]}